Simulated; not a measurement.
{"formula": "Cu3Fe4CmO12", "space_group": "Im-3", "property": "relaxed structure and formation energy", "method": {"name": "r²SCAN+U (U = 2.5 eV on Fe)", "program": "dft", "known_error": "On oxides and halides with a U in our tests, it missed measured formation enthalpies by 0.03 eV per atom and volumes by 1% on average."}, "notes": ["DFT took every step of the relaxation. No distortion of lower symmetry was looked for, except any that an order of spins or orbitals brings, so the crystal may be unstable against one.", "The values with spin–orbit coupling rest on a further run, with no atom moved and the spins started along c. All the others leave it out. With Pa to Cm we haven't tested the coupling's effect on the formation energy against measurement, and it can differ much between functionals and between programs.", "The hull is built from a list of measured and predicted phases of these elements, in the same method. Most of those were relaxed by a learned potential and then loosely by DFT, which in a few left the potential's cell as it was.", "The energies of the metals with a U, and of O₂, F₂ and Cl₂, each have a shift that is fitted to measured formation enthalpies.", "The density takes Cm's mass number as 247.", "Our list of phases has no other structure of this formula, so none was compared.", "Nearly all the compounds of Cm from which the hull is built are copies of like elements' compounds, so a missing competing phase is likelier than usual.", "r²SCAN binds monovalent Cu in oxides too weakly against divalent Cu and the metal, by about 0.1 eV for each Cu atom in our test against measurement. So it makes Cu₂O unstable against CuO and Cu, though the real one is stable.", "Curium has no stable isotope, so this crystal is radioactive.", "Its gap is called direct or indirect in the zone of the magnetic cell, which is twice as large as the crystal's primitive cell and folds its bands.", "In our tests on oxides, the gap in r²SCAN with a U missed measured ones by 0.5 eV on average, and was about as often too wide as too narrow.", "With spin–orbit coupling a gap in r²SCAN+U is usually too narrow, so it needn't be nearer the real one than the gap without.", "r²SCAN+U can choose the wrong magnetic order, or give one to a crystal that really has none."], "caution": "Some of these results are doubtful; see the notes after them.", "structure": {"cell": {"a": 7.397}, "sites": [["Cu", "6b", 0, 0.5, 0.5], ["Fe", "8c", 0.25, 0.25, 0.25], ["Cm", "2a", 0, 0, 0], ["O", "24g", 0, 0.166, 0.3107]], "relaxed_in": "r²SCAN+U (U = 2.5 eV on Fe)", "before_relaxation": {"source": "a guess, made by putting other elements into another crystal's structure, with its cell estimated from like compounds, by learned potentials and a fit to DFT's volumes", "space_group": "Im-3", "cell": {"a": 7.3}, "sites": [["Cu", "6b", 0, 0.5, 0.5], ["Fe", "8c", 0.25, 0.25, 0.25], ["Cm", "2a", 0, 0, 0], ["O", "24g", 0, 0.165, 0.3095]]}}, "values": {"formation_energy_eV_per_atom": -1.588, "energy_above_hull_meV_per_atom": 8, "band_gap_eV": 0.99, "gap_is_direct": true, "least_direct_gap_eV": 0.99, "density_g_per_cm3": 7.0, "volume_Å3_per_atom": 10.12, "magnetic_order": "antiferromagnetic", "kind_of_order_is_decided_in_this_method": true, "net_moment_μB_per_formula_unit": 0.0, "formation_energy_with_spin_orbit_eV_per_atom": -1.584, "band_gap_with_spin_orbit_eV": 0.73, "dimensions_of_bonding": 3, "is_polar": false, "nearest_neighbours_Å": {"Cu–O": 1.86, "Fe–O": 2.0, "Cm–O": 2.61}, "neighbours": {"Cu": "4 O at 1.86 Å [CuO₄ square, angles 83 to 97°]", "Fe": "6 O at 2.00 Å [FeO₆ octahedron]", "Cm": "12 O at 2.61 Å [CmO₁₂ icosahedron]", "O": "1 Cu at 1.86 Å, 2 Fe at 2.00 Å and 1 Cm at 2.61 Å"}, "shortest_distances_of_other_pairs_Å": {"Cu–Fe": 3.2, "Fe–Cm": 3.2, "Cu–Cu": 3.7, "Cu–Cm": 3.7, "Fe–Fe": 3.7}, "lowest_mixture_of_other_formulas": [{"formula": "Fe2O3", "space_group": "R-3c", "share_of_atoms": 0.5, "formation_energy_eV_per_atom": -1.703, "structure_is_from": "the Materials Project"}, {"formula": "Cu2CmO4", "space_group": "I4_1/a", "share_of_atoms": 0.35, "formation_energy_eV_per_atom": -1.877, "structure_is_by_analogy": true}, {"formula": "Cu3O4", "space_group": "P2_1/c", "share_of_atoms": 0.117, "formation_energy_eV_per_atom": -0.753, "structure_is_by_analogy": true}, {"formula": "O2", "share_of_atoms": 0.033}], "energy_above_that_mixture_meV_per_atom": 8}, "notes_on_the_results": {"notes": ["Through its 4 O, Cu shares edges with 2 Cm, and corners with 8 Fe. Through its 6 O, Fe shares faces with 2 Cm, and corners with 6 Cu and 6 Fe (Fe–O–Fe 135°). Through its 12 O, Cm shares faces with 8 Fe, and edges with 6 Cu.", "The formation energy is relative to fcc Cu, Fe's fitted energy, antiferromagnetic distorted double hcp Cm and O₂'s fitted energy.", "The relaxed crystal is itself among the listed phases, one built by analogy with a form of SmCu₃Fe₄O₁₂.", "Occupations of the d shells' natural orbitals, out of 1 for each spin, with U = 2.5 eV on Fe: Fe, majority 1.00, 0.99 × 2, 0.98 × 2 and minority 0.27 × 2, 0.11, 0.09 × 2.", "Its band edges weren't searched for again with spin–orbit coupling, so its gap with that may be too wide."]}, "run_times": {"relaxation_and_ground_state": ["r²SCAN+U single point, 8 runs (20 atoms, spin-polarised): from 28 s (5×5×5 k-mesh, light settings) to 76 s (6×6×6 k-mesh, light settings) on 4 vCPUs (Intel Xeon), summing to 6.5 min.", "r²SCAN+U single point, 9 runs (spin-polarised): from 23 s (20 atoms, 5×5×5 k-mesh, light settings) to 2.5 min (40 atoms, 108 k-points, light settings) on 16 vCPUs, summing to 11 min.", "r²SCAN+U search for the lowest filling of the orbitals (20 atoms, 3×3×3 k-mesh, spin-polarised, light settings): 2.0 min on 4 vCPUs (Intel Xeon).", "r²SCAN+U relaxation, 2 runs (spin-polarised, 6 steps): 79 s (40 atoms, 3×3×3 k-mesh) and 1.7 min (20 atoms, 6×6×6 k-mesh) on 16 vCPUs (Intel Xeon).", "r²SCAN+U single point with band energies, 4 runs (40 atoms, spin-polarised): from 50 s (5×5×5 k-mesh, bands at 15 k-points) to 2.7 min (5×5×5 k-mesh, bands at 32 k-points) on 16 vCPUs, summing to 5.7 min.", "r²SCAN+U+SOC single point with band energies (40 atoms, 32 k-points, bands at 12 k-points): 8.1 min on 16 vCPUs (AMD EPYC).", "Together these used 7.9 vCPU-hours."]}}